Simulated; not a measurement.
{"formula": "Ru2TiGe", "space_group": "Fm-3m", "property": "relaxed structure and ground state", "method": {"name": "OFR2", "program": "VASP 6.6.1", "in_general": "The crystal is relaxed with density functional theory in VASP, a plane-wave PAW code, using OFR2, a meta-GGA functional that takes the density's Laplacian in place of the orbitals' kinetic energy, with spin. DFT starts from a learned potential's guess (PET-MAD or PET-OMat) where that lies near the starting structure, and from the starting structure too where the guess goes far. A few collinear magnetic orders are tried wherever a moment survives, and the relaxation keeps the starting symmetry unless such an order lowers it. All this is at 0 K, for perfectly ordered crystals, without zero-point energy, spin–orbit coupling, a Hubbard U or long-range dispersion forces. VASP gives the energies, forces and stresses, and our own optimiser moves the atoms and the cell, with the stress corrected for the finite cutoff. In our tests 14 of 17 magnets with up to four atoms gave a result, for 4 to 38 core-hours each, and most larger ones hadn't after three hours on 16 CPUs. Its stress missed its energy's slope by enough to move the volumes of elemental H, Mn and Fe by 4 to 5%, and its forces on Zr were noisy by up to 0.08 eV/Å. Two elements that it doesn't take here converged in it to energies that seem too low by over 0.1 eV per atom, and a compound could do the same.", "caveats": ["In our tests this functional took one or more elements, which it isn't run on, to energies that seem too low by over 0.1 eV per atom. A compound could do the same."]}, "structure": {"cell": {"a": 6.02}, "sites": [["Ru", "8c", 0.25, 0.25, 0.25], ["Ti", "4a", 0, 0, 0], ["Ge", "4b", 0.5, 0.5, 0.5]], "relaxed_in": "OFR2", "starting_structure": "a calculated one from the Materials Cloud three-dimensional crystals database, as copied in the data set Massive Atomic Diversity", "before_relaxation": {"space_group": "Fm-3m", "cell": {"a": 6.007}, "sites": [["Ru", "8c", 0.25, 0.25, 0.25], ["Ti", "4a", 0, 0, 0], ["Ge", "4b", 0.5, 0.5, 0.5]]}}, "values": {"volume_Å3_per_atom": 13.64, "density_g_per_cm3": 9.82, "formation_energy_eV_per_atom": -0.707, "band_gap_eV": 0.0, "magnetic_order": "none"}, "notes_on_the_results": {"notes": ["Relaxed Ru₂TiGe: space group Fm-3m, 4 atoms in the primitive cell, 13.64 Å³ per atom, 9.82 g/cm³", "Neighbours: Ru has 4 Ti at 2.61 Å, 4 Ge at 2.61 Å and 6 Ru at 3.01 Å. Ti has 8 Ru at 2.61 Å and 6 Ge at 3.01 Å. Ge has 8 Ru at 2.61 Å and 6 Ti at 3.01 Å.", "Formation energy: −0.707 eV per atom, from hcp Ru (space group P6_3/mmc), hcp Ti (space group P6_3/mmc) and Ge (space group Fd-3m).", "Magnetism: no moments. No lower state came from starting with parallel spins.", "Band gap (OFR2): none, or under 0.05 eV, as the valence and conduction bands touch or nearly do. They are at most 0.02 eV apart, and the search goes no further. The density of states at the Fermi level, averaged over about 0.1 eV, is under 0.02 per eV per atom."]}, "run_times": {"this_calculation": ["VASP, OFR2 single point, 4 runs (4 atoms): from 53 s (432 k-points, spin-polarised, light settings) to 73 s (8×8×8 k-mesh) on 4 vCPUs (AMD EPYC), summing to 4.0 min.", "The learned potential PET-OMat, finite-difference Hessian to precondition DFT's relaxation, 3 runs (4 atoms): 11 to 13 s each on 4 vCPUs (AMD EPYC), summing to 36 s.", "VASP, OFR2 relaxation, 2 runs (4 atoms, 3 steps): 2.8 min (6×6×6 k-mesh) and 3.9 min (7×7×7 k-mesh) on 4 vCPUs (AMD EPYC).", "VASP, OFR2 relaxation (4 atoms, 2,000 k-points, 3 steps): 2.3 min on 16 vCPUs (AMD EPYC).", "VASP, OFR2 single point with band energies (4 atoms, 9×9×9 k-mesh, bands at 328 k-points): 6.0 min on 4 vCPUs (AMD EPYC).", "Together these used 1.8 vCPU-hours."]}}